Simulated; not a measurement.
{"formula": "C14H8Cd3N10S6", "space_group": "P-1", "property": "effective masses", "method": {"name": "r²SCAN+rVV10 without spin–orbit coupling or phonons, as the bare bands' conductivity masses, averaged over each edge's carriers at 300 K", "program": "The DFT code and BoltzTraP2 26.3.1"}, "notes": ["A carrier's mass is the harmonic mean over directions.", "The distance to the next band is the least at one k-point, among the states within 0.1 eV of the edge.", "A density-of-states mass gives the effective density of states at 300 K, and can lie under the conductivity mass where a band isn't parabolic.", "Values are capped at 50 mₑ. A heavier mass is only rough, and the interpolation's noise can make it far too light.", "Coordinates of k are in the reciprocal axes of the conventional cell.", "The remaining notes are on the crystal's structure and ground state.", "The gap in r²SCAN+rVV10 is typically 20 to 30% too narrow, by our tests."], "caution": "Some of these results are doubtful; see the notes after them.", "values": {"electron_mass_mₑ": 30, "electron_masses_by_direction_mₑ": {"at 14° from a": 19, "at 5° from the normal to the ac plane": 28, "at 12° from c": "over 50"}, "electron_density_of_states_mass_mₑ": 13, "effective_density_of_conduction_states_at_300_K_per_cm3": 1.2e+21, "conduction_bottom_at": "zone-boundary point k = (0.5, −0.5, 0.5)", "distance_to_the_next_conduction_band_eV": 0.07, "hole_mass_mₑ": 13, "hole_masses_by_direction_mₑ": {"at 12° from the normal to the ac plane": 6.1, "at 10° from a": 22, "at 12° from the normal to the ab plane": "over 50"}, "hole_density_of_states_mass_mₑ": 9.6, "effective_density_of_valence_states_at_300_K_per_cm3": 7.4e+20, "valence_top_at": "zone-boundary point k = (0.5, 0, −0.5)", "distance_to_the_next_valence_band_eV": 0.01}, "structure": {"cell": {"a": 6.784, "b": 9.188, "c": 10.599, "alpha": 107.84, "beta": 91.27, "gamma": 104.22}, "sites": [["Cd", "1a", 0, 0, 0], ["Cd", "1e", 0.5, 0.5, 0], ["Cd", "1f", 0.5, 0, 0.5], ["C", "2i", 0.1277, 0.2928, 0.2889], ["C", "2i", 0.2127, 0.3683, 0.4198], ["C", "2i", 0.2471, 0.6643, 0.2517], ["C", "2i", 0.2642, 0.0863, 0.2784], ["C", "2i", 0.2621, 0.1377, 0.7741], ["C", "2i", 0.3074, 0.7693, 0.8991], ["C", "2i", 0.3213, 0.2897, 0.4752], ["N", "2i", 0.1525, 0.1514, 0.2187], ["N", "2i", 0.258, 0.882, 0.9607], ["N", "2i", 0.3006, 0.6025, 0.1493], ["N", "2i", 0.3268, 0.0632, 0.6824], ["N", "2i", 0.3473, 0.1493, 0.4043], ["H", "2i", 0.0378, 0.3454, 0.2387], ["H", "2i", 0.193, 0.4828, 0.4764], ["H", "2i", 0.2885, 0.9736, 0.2201], ["H", "2i", 0.3887, 0.338, 0.5782], ["S", "2i", 0.1662, 0.2415, 0.9002], ["S", "2i", 0.1685, 0.7476, 0.3935], ["S", "2i", 0.3728, 0.6129, 0.8095]], "relaxed_in": "r²SCAN+rVV10", "starting_structure": "a measured one from the Crystallography Open Database"}, "ground_state": {"method": "r²SCAN+rVV10", "program": "dft", "energy_above_hull_meV_per_atom": 264, "magnetic_order": "none"}, "notes_on_the_results": {"notes": ["Electrons, whose edge lies at the zone-boundary point k = (0.5, −0.5, 0.5): 19.0 mₑ at 14° from a, 27.7 at 5° from the normal to the ac plane and 98 at 12° from c, with a harmonic mean of 30.3. Their density-of-states mass, with all bands and valleys, is 13.1 mₑ. At the edge's own wavevector, the next band lies 0.11 eV higher. Among the states within 0.1 eV of the edge, that vertical distance falls to about 0.07 eV.", "Holes, whose edge lies at the zone-boundary point k = (0.5, 0, −0.5): 6.13 mₑ at 12° from the normal to the ac plane, 21.5 at 10° from a and 61 at 12° from the normal to the ab plane, with a harmonic mean of 13.3. Their density-of-states mass, with all bands and valleys, is 9.57 mₑ. At the edge's own wavevector, the next band lies 0.21 eV lower. Among the states within 0.1 eV of the edge, that vertical distance falls to about 0.01 eV.", "HSE06 puts the conduction bottom at zone-boundary point k = (0.5, −0.5, 0), so the electrons' masses may differ from these.", "HSE06 puts the valence top near k = (−0.5, 0.13, 0.17), so the holes' masses may differ from these."], "on_the_method": {"known_error": "We have no test on bands as narrow as its electrons' and holes', whose masses depend strongly on the functional, and whose real carriers often hop as small polarons."}}, "run_times": {"this_property": ["r²SCAN+rVV10 single point with band energies, 5 runs (41 atoms, 24 k-points): from 8 s (bands at 2 k-points) to 59 s (bands at 320 k-points) on 16 vCPUs (AMD EPYC), summing to 3.1 min.", "BoltzTraP2, band interpolation and Boltzmann transport (41 atoms, 9 bands, 276 irreducible k-points): 4 s on 4 vCPUs (Intel Xeon).", "Together these used 50 vCPU-minutes."]}}